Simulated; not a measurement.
{"material": "amorphous Si₇₉La₂₁ oxynitride with 54% N", "family": "silicate glasses and oxynitrides", "design": {"base": "Si", "second": "La", "second_percent": 21, "third": null, "third_percent": 0, "fourth": null, "fourth_percent": 0, "nitrogen": 54}, "nominal_atomic_percent": {"La": 8.43, "N": 32.33, "O": 27.54, "Si": 31.7}, "method": "The learned potential PET-MAD-S 1.6 cooled 6 melts of about 100 atoms (starting temperature 3700 to 4300 K) at 80 to 94 K/ps, with its pressure corrected to DFT's, to 45% of their starting temperature, and then to 300 K in a few ps. r²SCAN+rVV10 then relaxed each glass's atoms and volume at 0 K. Springs kept the hot anions from pairing. So fast a quench leaves more disorder than a real glass has, and the composition may really crystallise or unmix. VASP then calculated the cells in r²SCAN+rVV10 at one k-point, without spin. A cell counts as relaxed if no force is over 0.15 eV/Å. A learned potential proposes how the ions follow a strain or a field, and directions in which it slides are pinned. That can leave one cell's modulus a fifth too high. The moduli are Voigt's averages, an upper bound. Neighbours are counted within 1.32 times the cation's usual distance to its three nearest anions, and their means are over the cations. The mean bond length averages each kind of bond's median. The formation energy is from the elements' crystals and molecules, whose runs had their own cutoff and k-meshes, with no correction. ε∞ and the Born charges are plain r²SCAN's. The spectrum is VASP's r²SCAN+U, with a U of 3 eV on La's 4f shell, in Dudarev's form. It is of independent electrons on a 2×2×2 mesh, with the empty bands raised by HSE06's shift from r²SCAN+U's levels. Tauc's line is fitted where α is 30,000 to 200,000 per cm, and no gap is given where it ends well below the cells' lowest transitions. The index is at 633 nm, from ε∞ in a finite field, with that spectrum's dispersion.", "check_against_measurements": {"summary": "Against measurements on dense films and bulk glasses of oxides and oxynitrides, this method's mean error, and its root-mean-square error in a change, were: density 1% low and 5% (45 cases); Young's modulus 18% low and 21% (29 cases); index 1% high and 3% (34 cases); dielectric constant κ 3% low and 37% (76 cases); Tauc gap 13% low and 23% (31 cases, and 1 with no value). Over amorphous materials of all sorts, they were 1% high and 2% for 50 bond lengths, and 1% high and 13% for 53 coordination numbers. No formation energy or thermal conductivity was compared. Those cases had no U on La, so the Tauc gap and the index with it haven't been compared with measurements.", "properties": {"density": {"bar": "met", "least_change_taken_as_resolved": "12%"}, "Young's modulus": {"bar": "missed, with an error in a change of 21% (23% among films), against a bar of 11% and 64% for predicting no change", "least_change_taken_as_resolved": "26%"}, "refractive index": {"bar": "missed, with an error in a change of 4.1% among films, against a bar of 3.5% and 19% for predicting no change", "least_change_taken_as_resolved": "7%"}, "dielectric constant κ": {"bar": "missed, with an error in a change of 37% (45% among films), against a bar of 15% and 90% for predicting no change", "least_change_taken_as_resolved": "45%"}, "Tauc gap": {"bar": "missed, with an error in a change of 23%, against a bar of 9% and 39% for predicting no change", "least_change_taken_as_resolved": "26%"}, "mean bond length": {"bar": "missed, with an error in a change of 2.7% among films, against a bar of 2% and 22% for predicting no change", "least_change_taken_as_resolved": "4%"}, "mean coordination number": {"bar": "missed, with an error in a change of 13% (15% among films), against a bar of 10% and 69% for predicting no change", "least_change_taken_as_resolved": "17%"}}}, "density_g_per_cm3": {"mean": 3.739, "standard_error": 0.033, "cells": 6}, "youngs_modulus_gpa": {"mean": 131.656, "standard_error": 5.444, "cells": 6}, "refractive_index": {"mean": 1.918, "standard_error": 0.012, "cells": 4}, "static_dielectric_constant": {"mean": 10.864, "standard_error": 0.686, "cells": 4}, "tauc_gap_ev": {"mean": 4.672, "standard_error": 0.057, "cells": 4}, "mean_coordination": {"mean": 4.62, "standard_error": 0.041, "cells": 6}, "mean_bond_length_angstrom": {"mean": 1.984, "standard_error": 0.013, "cells": 6}, "formation_energy_ev_per_atom": {"mean": -2.073, "standard_error": 0.011, "cells": 6}, "reuss_lower_bound_on_youngs_modulus_gpa": 123.977, "neighbours": {"La": {"N": {"number": 3.471, "median_distance_angstrom": 2.621}, "O": {"number": 3.451, "median_distance_angstrom": 2.589}}, "N": {"La": {"number": 0.908, "median_distance_angstrom": 2.621}, "Si": {"number": 2.477, "median_distance_angstrom": 1.722}}, "O": {"La": {"number": 1.06, "median_distance_angstrom": 2.589}, "Si": {"number": 1.699, "median_distance_angstrom": 1.655}}, "Si": {"N": {"number": 2.529, "median_distance_angstrom": 1.722}, "O": {"number": 1.476, "median_distance_angstrom": 1.655}}}, "spectrum": {"note": "Near and below the gap it includes the defect states that so fast a quench leaves.", "photon_energy_ev": [3.7, 4.2, 4.7, 5.2, 5.7, 6.2, 6.7, 7.2, 7.7], "epsilon_2": [0.0, 0.003, 0.036, 0.212, 0.592, 1.17, 1.86, 2.493, 2.939]}, "notes_on_the_results": {"remarks": ["HSE06's highest filled and lowest empty levels at Γ, which may be a defect's, lie 4.06, 4.07, 4.35, 4.67 eV apart in the cells. It puts the six levels on each side of the gap 0.96 eV further apart, on average, than r²SCAN+U does.", "Tauc's line is fitted to the cells' mean r²SCAN+U spectrum of independent electrons, raised by that much, where α is 30,000 to 200,000 cm⁻¹. α first reaches 10,000 cm⁻¹ at 5.00 eV and 100,000 cm⁻¹ at 5.90 eV.", "The cells' own indices are 1.954, 1.915, 1.900, 1.904, and those cells' mean density is 3.756 g/cm³."]}, "run_times": ["melt and quench on the learned potential PET-MAD-S 1.6 (with VASP's single points, to correct its pressure), 6 runs (97 to 102 atoms): 6,285 to 7,757 s each on 4 vCPUs (AMD EPYC).", "r²SCAN+rVV10 relaxation in VASP, 6 runs (97 to 102 atoms): 226 to 624 s each on 16 vCPUs (AMD EPYC, Intel Xeon).", "r²SCAN response to a field in VASP, 4 runs (100 to 102 atoms): 918 to 2,164 s each on 16 vCPUs (AMD EPYC, Intel Xeon).", "r²SCAN+rVV10 force constants in VASP, 4 runs (100 to 102 atoms): 575 to 1,134 s each on 16 vCPUs (AMD EPYC).", "r²SCAN+rVV10 elastic constants in VASP, 6 runs (97 to 102 atoms): 814 to 1,515 s each on 16 vCPUs (AMD EPYC, Intel Xeon).", "HSE06 levels in VASP, 4 runs (100 to 102 atoms): 150 to 223 s each on 16 vCPUs (AMD EPYC, Intel Xeon).", "r²SCAN+U levels in VASP, 4 runs (100 to 102 atoms): 140 to 248 s each on 4 vCPUs (AMD EPYC, Intel Xeon).", "r²SCAN+U optical spectrum in VASP, 4 runs (100 to 102 atoms): 497 to 1,346 s each on 16 vCPUs (AMD EPYC)."]}